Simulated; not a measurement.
{"formula": "Ga2SbAs", "space_group": "I-42d", "property": "point defect", "of": {"defect": "Si on Ga's site"}, "method": {"name": "r²SCAN+rVV10 supercell at one k-point, searched from several starting structures in PBEsol, corrected for its size, and set against HSE06's band edges", "program": "VASP 6.6.1, with our DFT code for the band edges and the permittivity, and pydefect 0.10.1 for the correction", "known_error": "Twenty donors' levels were 0.15 eV from measured ones on average, but the seven deeper than 0.1 eV were 0.4 off and the worst 1.4; formation energies were 0.5 eV off for Schottky and Frenkel pairs, nearly all in halides, and a like calculation of neutral oxygen vacancies was 0.8 eV off."}, "notes": ["Charges from +1 to −3 were calculated, in a supercell of 48 atoms whose images lie 11.0 Å apart. There, at one mean-value k-point, away from Γ, VASP relaxed 17 defect structures with PBEsol, and then, with r²SCAN+rVV10, the best at each charge that the defect held. A relaxation stops, often at its first step in the second functional, once it is predicted to gain under 4 meV more in the first or 8 meV in the second, and that gain is counted. One that runs out of steps may have up to 50 meV left. The size correction (after Kumagai and Oba) uses a static permittivity of 15.0 to 15.2 by axis.", "Only the nearest neighbours are listed, so longer bonds may be left out.", "The remaining notes are on the crystal's structure and ground state.", "Without spin–orbit coupling, a narrow gap in r²SCAN+rVV10 of a compound of Sb, Te, Hg or Tl can be too wide as well as too narrow.", "With spin–orbit coupling a gap in r²SCAN+rVV10 is usually too narrow, so it needn't be nearer the real one than the gap without."], "caution": "Some of these results are doubtful; see the notes after them.", "values": {"host_band_gap_eV": 1.07, "stable_charges": [1, 0], "transition_levels": [{"charges": "+1/0", "above_valence_band_eV": 1.06, "below_conduction_band_eV": 0.0, "kind": "shallow donor"}], "formation_energy_with_fermi_level_at_valence_band_top_eV": {"+1": 0.19, "0": 1.25, "-1": 2.83}, "formation_energy_with_fermi_level_in_mid_gap_eV": 0.72, "growth_for_these_energies": {"favours_the_defect": "most", "chemical_potentials_from_elements_at_0_K_eV": {"Si": 0.0, "Ga": -0.41}, "in_equilibrium_with": ["the phases into which the crystal would decompose, in its place", "elemental Sb", "elemental Si", "solid GaAs from the Materials Project"]}}, "structure": {"cell": {"a": 5.88, "c": 11.717}, "sites": [["Ga", "8d", 0.2749, 0.25, 0.125], ["Sb", "4a", 0, 0, 0], ["As", "4b", 0, 0, 0.5]], "relaxed_in": "r²SCAN+rVV10", "starting_structure": "a calculated one from the Alexandria database"}, "ground_state": {"method": "r²SCAN+rVV10", "program": "our DFT code", "energy_above_hull_meV_per_atom": 17, "magnetic_order": "none"}, "notes_on_the_results": {"notes": ["Aligned by the mean electrostatic potential, HSE06's valence-band top lies 0.14 eV below r²SCAN+rVV10's, and its conduction-band bottom 0.25 eV above r²SCAN+rVV10's, whose gap is 0.68 eV with the supercell's settings. These values leave out spin–orbit coupling, which narrows the ground state's gap by 0.15 eV. Unless it is said below, a deep level stays put while those edges move, so its depth changes by that edge's shift.", "The level (+1/0) is shallow: no deeper state of its electron was found by a search that began in PBEsol, and a hydrogen-like model with a calculated band mass of 0.063 free-electron masses binds it by under 0.01 eV. No negative state was found to be stable in the gap (though the crossing (+1/−1) lies only 0.25 eV inside the conduction band).", "At a charge of +1, it has 2 As at 2.41 Å and 2 Sb at 2.59 Å, where Ga had 2 As at 2.46 Å and 2 Sb at 2.63 Å.", "At a charge of −1 it or the atoms near it can rearrange, but the best such structure that was found misses being stable by 0.51 eV where it comes nearest: it has 2 As at 2.44 Å, 1 Sb at 2.62 Å and 1 Ga at 2.89 Å, where Ga had 2 As at 2.46 Å and 2 Sb at 2.63 Å (of which 1 Sb is now 3.81 Å away), and lies 1.5 Å off the site.", "These energies put the crystal 17 meV per atom above its competing phases of other formulas, which is within the functional's error, so it is taken as level with them, which narrows the chemical potentials' range or fixes them.", "With the Fermi level at the valence-band top, the formation energy is 4.63 eV at a charge of −2 and 6.25 eV at −3. By these runs those charges are never stable, and in a larger cell the defect may not keep them."]}, "run_times": {"this_property": ["Our DFT code, r²SCAN single point, 2 runs (8 atoms): 12 s (200 k-points) and 13 s (75 k-points) on 4 vCPUs.", "Our DFT code, r²SCAN single point with band energies, 3 runs (8 atoms): from 8 s (5×5×5 k-mesh, bands at 4 k-points) to 15 s (147 k-points, bands at 3 k-points) on 4 vCPUs (Intel Xeon), summing to 37 s.", "Our DFT code, HSE06 single point with band energies (8 atoms, 75 k-points, bands at 2 k-points): 61 s on 16 vCPUs (AMD EPYC).", "Our DFT code, r²SCAN DFPT Γ-point phonons, permittivity and Born charges with their ground state (8 atoms, 200 k-points, further k-points of its own for the field's response): 78 s on 16 vCPUs (AMD EPYC).", "pydefect, finite-size charge corrections, 18 runs: 2 to 3 s each on 4 vCPUs, summing to 41 s.", "Its runs, timed or not, include those on the perfect crystal, and any on an element, but not those behind its hull of competing phases."]}}